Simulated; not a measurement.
{"formula": "Ba5Sc6O14", "space_group": "Cmc2_1", "property": "second-order optical susceptibility", "method": {"name": "r²SCAN perturbation theory to third order, for the electrons at low frequency with the ions held", "program": "The DFT code, with our own scripts for the figures over directions", "known_error": "In our tests on 17 crystals with gaps over 1.5 eV in r²SCAN, a main entry was typically 15% from the one measured with infrared light and at worst 3 times it, in NaNO₂, and small entries were far rougher."}, "notes": ["The response has local fields but no excitons, and keeps r²SCAN's own gap, which is about 4.2 eV on its k-mesh, though a mesh can miss the band edges.", "d is half of χ⁽²⁾, in Voigt's notation with x, y and z along a, b and c. Symmetry, and Kleinman's at low frequency, gives the entries that aren't listed, and all change sign in the inverted crystal.", "A powder's d is Kurtz and Perry's root mean square over orientations, which ignores phase matching. The largest d is a size, without its sign.", "Miller's ratio is the powder's d over the cube of the mean linear susceptibility.", "The remaining notes are on the crystal's structure and ground state.", "The gap in r²SCAN is typically 20 to 30% too narrow, by our tests."], "structure": {"cell": {"a": 12.933, "b": 12.187, "c": 11.664}, "sites": [["Ba", "4a", 0, 0.0198, 0], ["Ba", "8b", 0.1402, 0.3266, 0.0441], ["Ba", "8b", 0.1563, 0.3769, 0.4769], ["Sc", "4a", 0, 0.2021, 0.2934], ["Sc", "4a", 0, 0.487, 0.7674], ["Sc", "8b", 0.1412, 0.1496, 0.7326], ["Sc", "8b", 0.242, 0.0985, 0.2647], ["O", "4a", 0, 0.1326, 0.6734], ["O", "4a", 0, 0.1955, 0.1278], ["O", "4a", 0, 0.3609, 0.3285], ["O", "4a", 0, 0.4976, 0.6005], ["O", "8b", 0.1274, 0.1455, 0.3682], ["O", "8b", 0.1287, 0.4363, 0.8491], ["O", "8b", 0.1566, 0.1467, 0.8989], ["O", "8b", 0.218, 0.2775, 0.6644], ["O", "8b", 0.2214, 0.0269, 0.6597]], "relaxed_in": "r²SCAN", "starting_structure": "a calculated one from the Alexandria database"}, "values": {"powder_d_pm_per_V": 1.09, "largest_d_with_pump_and_harmonic_polarised_alike_pm_per_V": 1.59, "light_polarised_for_that_d": "at θ = 55° from z and φ = 0° from x", "d_pm_per_V": {"d31": 1.4, "d32": -1.18, "d33": -0.1}, "refractive_indices_for_light_polarised": {"along a": 1.86, "along b": 1.852, "along c": 1.846}, "miller_ratio_pm_per_V": 0.076}, "ground_state": {"method": "r²SCAN", "program": "dft", "energy_above_hull_meV_per_atom": 128, "magnetic_order": "none"}, "run_times": {"this_property": ["r²SCAN DFPT Raman tensors and χ⁽²⁾ with their ground state (50 atoms, 2×2×2 k-mesh, 18-point k-mesh for the density and further k-points of its own for the field's response): 4.8 min on 16 vCPUs (Intel Xeon)."]}}